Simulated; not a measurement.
{"series": "recombinative desorption, as the cover of the other sites changes (reaction: Cl* + H* → HCl(g); crystal: Si; face: (001)-2×1; a guest atom: with one Sn atom as the first atom's partner in its dimer; at neighbouring atoms of two dimers in one row (Si–Cl and Si–H))", "what_changes": "the cover of the other sites", "about": "These values are gathered from the members' own records, and the series may have further members that aren't given here. A pair of members is compared in the methods that have both. The methods disagree on it if two put it in opposite orders, each by more than any stated margin, and it's otherwise too close to tell if one is within that margin. Signs are counted likewise. A percentage is null where the mean size is within the margin. Agreement between methods doesn't show that they're right.", "quantities": [{"quantity": "the reaction energy, in eV", "methods_and_checks": ["Plane-wave PAW DFT on slabs in the DFT code, with no zero-point terms. A learned potential proposed the structures, r²SCAN+rVV10 converged them, and any other method is a single point on those. This sort of step missed our check against measurements. Against 6 measured barriers to the desorption of H₂ from Si, Ge and diamond, and of HCl and HBr from Ge, with zero-point terms added and the lowest of our mechanisms for each, r²SCAN+rVV10 was off by 0.33 eV on average (15% of their mean size), and too high in 4. On the same structures the error was 0.34 eV (15%) in HSE06-D3(BJ), 0.43 eV (19%) in rev-vdW-DF2, 0.49 eV (21%) in RPBE. Of 8 differences over 0.3 eV between those cases, r²SCAN+rVV10 had the right sign in 8, and was off by 0.63 eV (39%) on average. Most of the references rest on desorption peaks with an assumed prefactor, and are uncertain by about 15%. The largest misses, on diamond, are each for one mechanism. RPBE has no dispersion term, so can put a state that dispersion binds, as it does a large adsorbed molecule, far too high. The methods' agreement is therefore also counted without it."], "members": [{"member": "H", "r²SCAN+rVV10": 3.15, "HSE06-D3(BJ)": 3.15, "rev-vdW-DF2": 3.08, "RPBE": 2.73}, {"member": "none", "r²SCAN+rVV10": 2.73, "HSE06-D3(BJ)": 2.63, "rev-vdW-DF2": 2.49, "RPBE": 2.12}], "agreement": {"margin": 0.03, "all methods but RPBE": {"on_each_member's_sign": {"agree": 2, "disagree": 0}, "on_each_pair's_order": {"agree": 1, "disagree": 0}}, "all methods": {"on_each_member's_sign": {"agree": 2, "disagree": 0}, "on_each_pair's_order": {"agree": 1, "disagree": 0}}, "HSE06-D3(BJ) against r²SCAN+rVV10": {"on_each_member's_sign": {"agree": 2, "disagree": 0}, "on_each_pair's_order": {"agree": 1, "disagree": 0}, "mean_difference": -0.05, "mean_absolute_difference_as_percent_of_the_mean_size": 1.7, "mean_absolute_difference_in_changes_between_members_as_percent_of_their_mean_size": 23.8}, "rev-vdW-DF2 against r²SCAN+rVV10": {"on_each_member's_sign": {"agree": 2, "disagree": 0}, "on_each_pair's_order": {"agree": 1, "disagree": 0}, "mean_difference": -0.155, "mean_absolute_difference_as_percent_of_the_mean_size": 5.3, "mean_absolute_difference_in_changes_between_members_as_percent_of_their_mean_size": 40.5}, "RPBE against r²SCAN+rVV10": {"on_each_member's_sign": {"agree": 2, "disagree": 0}, "on_each_pair's_order": {"agree": 1, "disagree": 0}, "mean_difference": -0.515, "mean_absolute_difference_as_percent_of_the_mean_size": 17.5, "mean_absolute_difference_in_changes_between_members_as_percent_of_their_mean_size": 45.2}}}]}